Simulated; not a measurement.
{"formula": "C4H4ClN3", "space_group": "Cmce", "property": "electric field gradients and quadrupole couplings", "method": {"name": "r²SCAN+rVV10", "program": "dft", "known_error": "In our tests on 74 crystals, 83 quadrupole couplings of various elements lay typically 10% from the measured ones, and within 25% four times in five, though small ones can be far off."}, "notes": ["The gradients are for atoms at rest. Vzz is the tensor's principal value of largest size. A coupling is the size of eQVzz/h, for the isotope's tabulated quadrupole moment Q (Stone, IAEA, INDC(NDS)-0833, 2021). A site's number counts its element's sites in the structure's order.", "Our tests had no ²H, and no ¹⁴N in a molecule. Where water or a CH₃, NH₃ or NH₄ group turns, a measured coupling is an average, and can be far smaller.", "The remaining notes are on the crystal's structure and ground state.", "In a crystal of molecules, the gap in r²SCAN+rVV10 was typically 35 to 45% narrower than by G₀W₀ in our tests."], "values": {"sites": {"C1": {"Vzz_1e21_V_per_m2": 3.36, "asymmetry": 0.66}, "C2": {"Vzz_1e21_V_per_m2": 2.41, "asymmetry": 0.21}, "C3": {"Vzz_1e21_V_per_m2": 3.49, "asymmetry": 0.46}, "H1": {"Vzz_1e21_V_per_m2": 3.02, "asymmetry": 0.19, "isotope": "2H", "quadrupole_coupling_size_MHz": 0.209, "highest_NQR_line_MHz": 0.166}, "H2": {"Vzz_1e21_V_per_m2": 2.76, "asymmetry": 0.06, "isotope": "2H", "quadrupole_coupling_size_MHz": 0.191, "highest_NQR_line_MHz": 0.146}, "N1": {"Vzz_1e21_V_per_m2": -6.68, "asymmetry": 0.44, "isotope": "14N", "quadrupole_coupling_size_MHz": 3.3, "highest_NQR_line_MHz": 2.84}, "N2": {"Vzz_1e21_V_per_m2": -7.73, "asymmetry": 0.14, "isotope": "14N", "quadrupole_coupling_size_MHz": 3.82, "highest_NQR_line_MHz": 3.0}, "Cl": {"Vzz_1e21_V_per_m2": 35.8, "asymmetry": 0.11, "Vzz_axis": "towards a neighbouring C", "isotope": "35Cl", "quadrupole_coupling_size_MHz": 70.8, "highest_NQR_line_MHz": 35.5}}}, "structure": {"cell": {"a": 7.454, "b": 8.024, "c": 16.617}, "sites": [["C", "8f", 0, 0.0835, 0.1602], ["C", "8f", 0, 0.1737, 0.9421], ["C", "16g", 0.1593, 0.015, 0.1323], ["H", "16g", 0.1172, 0.1631, 0.5194], ["H", "16g", 0.2119, 0.0652, 0.3489], ["N", "8f", 0, 0.1938, 0.4911], ["N", "16g", 0.1607, 0.1125, 0.9184], ["Cl", "8f", 0, 0.252, 0.225]], "relaxed_in": "r²SCAN+rVV10", "starting_structure": "a measured one from the Crystallography Open Database"}, "ground_state": {"method": "r²SCAN+rVV10", "program": "dft", "energy_above_hull_meV_per_atom": 263, "magnetic_order": "none"}, "notes_on_the_results": {"notes": ["Among the atoms of Cl, Vzz lies along 2 different directions.", "By Löwdin's projections, Cl's p orbital along the axis of Vzz holds 1.26 electrons, and the two across it 1.94 each on average. These counts move charge from anions to cations, so they compare only between sites with like neighbours, and to about 0.03 electron. In our tests such counts followed large changes of a gradient, but not always those of about 10%.", "The remaining notes are on the crystal's structure and ground state.", "Its volume ends 7% smaller than in the measured structure from which it began. The calculation leaves out thermal and zero-point expansion.", "Another structure of this formula, a measured one (COD 2233704) in space group P2_1/c, made of separate C₄H₄N₃Cl molecules whose atoms are bonded differently, lies 16 meV per atom below the crystal."]}, "run_times": {"this_property": ["r²SCAN+rVV10 single point with electric field gradients (48 atoms, 100 k-points): 19 s on 16 vCPUs (Intel Xeon).", "r²SCAN+rVV10 single point (48 atoms, 100 k-points): 29 s on 16 vCPUs (Intel Xeon).", "Together these used 13 vCPU-minutes."]}}